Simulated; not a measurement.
{"formula": "C9H19O5P", "space_group": "P-1", "property": "Bader charges", "method": {"name": "r²SCAN+rVV10, with Bader's analysis of the density", "program": "our DFT code", "known_error": "In our tests on over 100 crystals, our DFT code's and VASP's mean charges of an element differed by 0.01 e in the median, and by about 0.3 e at most, in perchlorates, where our DFT code's match a calculation with all the electrons."}, "notes": ["Sites are numbered by element in the order of the structure's list, and are given only where an element's atoms differ by 0.05 e or more.", "A Bader charge is not an oxidation state: in a salt it's usually smaller, and in an alloy it also counts how the atoms share the space.", "Our own script averages the atoms' charges, and gives any maximum of the density on a bond between two like atoms of a non-metal or metalloid to those atoms.", "The remaining notes are on the crystal's structure and ground state.", "In a crystal of molecules, the gap in r²SCAN+rVV10 was typically 35 to 45% narrower than by G₀W₀ in our tests."], "values": {"mean_charges_e": {"C": 0.0, "H": 0.18, "P": 3.2, "O": -1.33}, "charges_of_unlike_sites_e": {"C1": 0.02, "C2": 0.03, "C3": 0.01, "C4": 0.02, "C5": -0.03, "C6": 0.02, "C7": 0.02, "C8": -0.02, "C9": -0.02, "H1": 0.0, "H2": 0.65, "H3": 0.65, "H4": 0.01, "H5": -0.02, "H6": 0.02, "H7": -0.02, "H8": 0.67, "H9": 0.02, "H10": 0.62, "H11": 0.01, "H12": 0.63, "H13": 0.0, "H14": 0.02, "H15": 0.05, "H16": 0.0, "H17": 0.03, "H18": 0.03, "H19": 0.01, "O1": -1.52, "O2": -1.26, "O3": -1.18, "O4": -1.49, "O5": -1.17}, "mean_basin_volumes_Å3": {"C": 7.9, "H": 5.0, "P": 5.0, "O": 16.8}}, "structure": {"cell": {"a": 6.324, "b": 8.035, "c": 11.1, "alpha": 69.11, "beta": 76.87, "gamma": 82.61}, "sites": [["C", "2i", 0.0224, 0.4053, 0.3334], ["C", "2i", 0.0345, 0.222, 0.438], ["C", "2i", 0.2302, 0.4422, 0.2284], ["C", "2i", 0.2259, 0.2034, 0.5047], ["C", "2i", 0.4278, 0.9154, 0.2108], ["C", "2i", 0.4362, 0.4081, 0.2888], ["C", "2i", 0.4373, 0.232, 0.4032], ["C", "2i", 0.4588, 0.7362, 0.1911], ["C", "2i", 0.4566, 0.5762, 0.3195], ["H", "2i", -0.0068, 0.5081, 0.3794], ["H", "2i", 0.0419, 0.1926, 0.16], ["H", "2i", 0.0273, 0.993, 0.8396], ["H", "2i", 0.0509, 0.1191, 0.3927], ["H", "2i", 0.1181, 0.7994, 0.4897], ["H", "2i", 0.1127, 0.5804, 0.7166], ["H", "2i", 0.2023, 0.3004, 0.556], ["H", "2i", 0.2091, 0.7818, 0.9163], ["H", "2i", 0.2326, 0.0722, 0.5804], ["H", "2i", 0.2234, 0.2516, 0.874], ["H", "2i", 0.2778, 0.9246, 0.2804], ["H", "2i", 0.3632, 0.3419, 0.0856], ["H", "2i", 0.3195, 0.595, 0.395], ["H", "2i", 0.395, 0.4301, 0.6439], ["H", "2i", 0.4227, 0.0238, 0.1179], ["H", "2i", 0.4243, 0.7752, 0.5508], ["H", "2i", 0.425, 0.5971, 0.7897], ["H", "2i", 0.4356, 0.0668, 0.7504], ["H", "2i", 0.4659, 0.123, 0.3631], ["P", "2i", 0.2345, 0.6853, 0.1299], ["O", "2i", 0.0255, 0.7899, 0.1586], ["O", "2i", 0.0825, 0.8771, 0.8295], ["O", "2i", 0.2302, 0.3339, 0.1514], ["O", "2i", 0.3152, 0.702, 0.9832], ["O", "2i", 0.3496, 0.2729, 0.9034]], "relaxed_in": "r²SCAN+rVV10", "starting_structure": "a measured one from the Crystallography Open Database"}, "ground_state": {"method": "r²SCAN+rVV10", "program": "our DFT code", "energy_above_hull_meV_per_atom": 111, "magnetic_order": "none"}, "notes_on_the_results": {"notes": ["The remaining notes are on the crystal's structure and ground state.", "Its volume ends 7% smaller than in the measured structure from which it began. The calculation leaves out thermal and zero-point expansion."]}, "run_times": {"this_property": ["Our DFT code, r²SCAN+rVV10 single point with Bader charges (68 atoms, 90 k-points): 35 s on 16 vCPUs (AMD EPYC)."]}}